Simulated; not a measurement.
{"step": "SiBr3I* → SiBr3* + I*", "face": "HfSi(210)", "about": "Part of a network of reactions for the thermal atomic layer deposition of HfSi on itself. The slab was cut from the crystal at rev-vdW-DF2's lattice (a = 6.878, b = 3.778, c = 5.234 Å), and is 6.0 Å thick, with its lowest 42% of atoms held and Si outermost. In rev-vdW-DF2 it had the lowest surface energy of 39 endings of 9 low-index faces that aren't polar, each in its smallest cell, at chemical potentials midway between those of the film's equilibria with its two neighbouring solids. In rev-vdW-DF2's tests of this slab with Cl, CO and an adatom, a finer k-mesh than the energies' moved an energy of adsorption by up to 0.004 eV (0.2%), a wider cell (where the site was the same) by 0.009 eV (0.5%), and more held layers by 0.07 eV (4.1%), where the percentages are of those energies' mean size.", "method": "Plane-wave PAW DFT in our DFT code. rev-vdW-DF2 made the structures and vibrations, from starts that learned potentials proposed, and r²SCAN+rVV10, optB88-vdW and RPBE are single points on those structures. optB88-vdW is close kin to rev-vdW-DF2, so their agreement shows little, and RPBE has no dispersion, so it binds large fragments too weakly. A star marks what is adsorbed. Each fragment is alone in its cell on a clean face, where a film that grows is crowded and rough. Energies are electronic, with no zero-point energy unless they say so. The slab is Hf24Si24, with its lowest 20 atoms held, in a cell of 1.07 nm² by 22.5 Å, with a dipole correction. Its k-mesh is 2×2 shifted for structures and 3×3 for energies, which are extrapolated from a Gaussian smearing of 0.2 eV. Each energy had a search for lower electronic states. rev-vdW-DF2's also tested for a magnet, and the other methods have spin only where it found one. Wavenumbers are with the slab held still, so by the reduced mass the stretch of a bond to one of its atoms is too low, by up to about half where that atom is much the lighter. Reactants and products are each at their lowest found, and apart, from runs that aren't among those timed here. For a metal complex that any cycle doses, a whole silane, H2, O2, O3 and N2O, that is only among the forms in which it lands from the gas. Free molecules and solids were relaxed in rev-vdW-DF2 too, in cells and meshes of their own, and each method has one cutoff for them and the slab. Atoms count as bonded within 1.22 times the sum of their covalent radii plus 0.1 Å, and hollows of different stacking aren't told apart.", "search": "The learned potential PET-MAD began 36 scans and 80 guesses with the bonds half made, and refined the lowest, which it also tried at 24 other places. Another learned potential climbed from 32 copies of the lowest tops. DFT tried 2 of the lowest paths, and a lower one may exist. Moves between sites and conformers are taken to be faster than the step. One calculator jumped between all these structures, which is the likely cause of any warning on its trajectory's energy.", "known_errors": ["Against 15 barriers of small molecules on Ru, Rh, Ir and NiAl, derived from measurements (three are those of functionals that match molecular beams, one of them RPBE), the mean absolute error was 0.41 eV (46% of the mean size) in rev-vdW-DF2, 0.50 (55%) in r²SCAN+rVV10, 0.35 (39%) in optB88-vdW and 0.16 (18%) in RPBE. On average rev-vdW-DF2 put the 7 from the gas 0.56 eV (77%) too low, the 5 splittings on the surface 0.29 eV (31%) too low and the 3 recombinations 0.28 eV (22%) too high. In rev-vdW-DF2, 29 differences between them of over 0.2 eV (0.87 on average) were 58% off, and 86% had the right sign. So rev-vdW-DF2 missed our pass mark (0.2 eV and 25%, with differences under 50% off and 85% right in sign). RPBE met it. Trends between faces are barely tested. No measured case had a halogen, a precursor or a large ligand, or was on Mo or a silicide.", "A random 162 steps were searched again on PET-MAD alone, about three times as hard and from another seed. In rev-vdW-DF2 its top was over 0.1 eV lower (about 14% of a typical barrier) in 24, and that much higher in 11. Only 10 of the lower ones were converged saddles that lead to the products, and those were at most 0.5 eV lower.", "As a test of the program alone, VASP made r²SCAN+rVV10 single points on the same structures for 1099 steps of smaller fragments without spin. Its barriers differed from our DFT code's by a mean 0.004 eV (0.6% of their mean size), and by at most 0.03."], "outcome": "The top is a saddle that was converged on DFT's forces, with a negative curvature along its mode. DFT relaxations from its two sides gave the structures before and after it. Those could stop at 0.05 eV/Å, so either may be a shelf and no true minimum. The Si–I distance is already 3.41 Å in the minimum before this saddle, which is past what counts as a bond. ", "in_rev-vdW-DF2": {"apart": {"SiBr3I*": "Br to 1 Hf (×2); Si to 1 Si; I to 1 Hf", "SiBr3*": "Si to 1 Hf; Br to 1 Hf (×2)", "I*": "I to 1 Hf"}, "along_the_path": {"before": {"eV_against_the_top_on_the_structures_mesh": -0.01, "parting_Si2–I5_Å": 3.41, "bonded": "Br to 2 Hf (×2); Si to 1 Si; Br to 1 Hf; I to 1 Hf"}, "top": {"eV_against_the_top_on_the_structures_mesh": 0.0, "parting_Si2–I5_Å": 3.52, "bonded": "Br to 1 Hf (×2); Si to 1 Si; Br to 2 Hf; I to 1 Hf"}, "after": {"eV_against_the_top_on_the_structures_mesh": -0.25, "parting_Si2–I5_Å": 4.41, "bonded": "Br to 1 Hf (×3); Si to 1 Si; I to 1 Hf"}}, "at_the_top": {"bonds_to_the_slab_Å": {"Br1–Hf(s)": [2.75], "Si2–Si(s)": [2.41], "Br3–Hf(s)": [2.91, 3.05], "Br4–Hf(s)": [2.65], "I5–Hf(s)": [2.83]}, "own_bonds_Å": {"Br1–Si2": 2.84, "Si2–Br3": 2.63, "Si2–Br4": 2.65}, "bader_charge_e": -1.51, "bader_charges_e": {"Br1": -0.58, "Si2": 0.68, "Br3": -0.56, "Br4": -0.55, "I5": -0.5}, "work_function_eV": {"clean": 4.4, "with_it": 4.95}, "d_band_centre_of_the_bonded_atoms_when_clean_eV": 1.39, "largest_move_of_a_slab_atom_Å": 0.24, "wavenumbers_cm-1": "13i 22 31 39 49 77 83 95 97 115 120 139 173 178 270", "structure_Å": "Br1 0.00 0.00 1.96; Si2 1.37 2.47 2.24; Br3 -1.04 3.46 1.87; Br4 2.58 4.82 2.37; I5 4.41 0.71 2.47; Hf(s) -1.20 1.22 -0.20; Si(s) 1.21 2.51 -0.17; Hf(s) -0.61 4.51 -0.82; Hf(s) 2.75 4.77 -0.28; Hf(s) 5.08 0.09 -0.21"}}, "notes": ["SiBr3I* is taken as it lands from the gas, with no full bond from its Si to the slab. A form with one may be much lower, and may be the one in which it lands on another face.", "In rev-vdW-DF2, r²SCAN+rVV10, optB88-vdW, RPBE the top lies below the reactants or the products, so the barrier is at least the rise to the higher of those."], "doubts": ["Some of these results are doubtful; see the notes after them."], "notes_on_the_results": {"doubts": ["SiBr3I* has a pose 0.63 eV lower in rev-vdW-DF2 that counts as broken, though its Si–I distance is only 3.14 Å, so its energy depends on where a bond is taken to end.", "On PET-MAD the molecule broke as it landed in 40 of 112 tries, so it probably also has a faster way to split than this one."]}, "run_times": ["a search for a fragment's poses with the learned potential PET-MAD (53 atoms): 647 s on 16 vCPUs (Intel Xeon).", "a search for a step's saddles with the learned potential PET-MAD (53 atoms): 1,067 s on 16 vCPUs (Intel Xeon).", "rev-vdW-DF2 search for a saddle and its ends in our DFT code, with the learned potential PET-MAD choosing the steps, 3 runs (53 atoms): 110 to 1,506 s each on 16 vCPUs (AMD EPYC, Intel Xeon).", "rev-vdW-DF2 relaxation of a slab in our DFT code (48 atoms): 69 s on 16 vCPUs (Intel Xeon).", "rev-vdW-DF2 single point on a slab in our DFT code, with a search for lower electronic states, 3 runs (48 to 53 atoms): 25 to 248 s each on 16 vCPUs (AMD EPYC, Intel Xeon).", "r²SCAN+rVV10 single point on a slab in our DFT code, with a search for lower electronic states, 2 runs (48 to 53 atoms): 90 to 138 s each on 16 vCPUs (AMD EPYC).", "optB88-vdW single point on a slab in our DFT code, with a search for lower electronic states, 2 runs (48 to 53 atoms): 50 to 146 s each on 16 vCPUs (AMD EPYC, Intel Xeon).", "RPBE single point on a slab in our DFT code, with a search for lower electronic states, 2 runs (48 to 53 atoms): 24 to 36 s each on 16 vCPUs (AMD EPYC, Intel Xeon).", "searches for saddles and their ends with a learned potential, and not DFT (53 atoms): 24 s on one shared H100.", "rev-vdW-DF2 force constants of an adsorbate by finite differences in our DFT code (53 atoms): 341 s on 16 vCPUs (Intel Xeon)."]}